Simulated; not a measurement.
{"formula": "Ba3PuRe2N8", "space_group": "P-3m1", "property": "effective masses", "method": {"name": "r²SCAN without spin–orbit coupling or phonons, as the bare bands' conductivity masses, averaged over each edge's carriers at 300 K", "program": "The DFT code and BoltzTraP2 26.3.1"}, "notes": ["A carrier's mass is the harmonic mean over directions.", "The distance to the next band is the least at one k-point, among the states within 0.1 eV of the edge.", "The masses are averaged over magnetic domains.", "The moments are held in their order, which a real crystal may have lost at 300 K. Another order, even of nearly the same energy, can halve or double a heavy mass.", "In reality an actinide's 5f bands are much changed by spin–orbit coupling and by correlation, which are left out, so the figures for any edge that is made of them are only a rough guide.", "The remaining notes are on the crystal's structure and ground state.", "A partly filled 5f shell has several states in r²SCAN, and a calculation can end in one that is up to 0.1 eV per atom above the lowest, with another gap and another ranking of the magnetic orders.", "r²SCAN puts the filled 5f levels of plutonium too high and the empty ones too low, so the real gap may be much wider than r²SCAN's.", "r²SCAN can choose the wrong magnetic order, or give one to a crystal that really has none."], "caution": "Some of these results are doubtful; see the notes after them.", "structure": {"cell": {"a": 6.078, "c": 7.771}, "sites": [["Ba", "1a", 0, 0, 0], ["Ba", "2d", "1/3", "2/3", 0.3281], ["Pu", "1b", 0, 0, 0.5], ["Re", "2d", "1/3", "2/3", 0.7703], ["N", "2d", "1/3", "2/3", 0.9956], ["N", "6i", 0.1708, 0.8292, 0.6856]], "relaxed_in": "r²SCAN", "starting_structure": "a calculated one from the Alexandria database"}, "values": {"electron_mass_mₑ": 8.1, "electron_masses_by_direction_mₑ": {"in the ab plane": 9.5, "along c": 6.2}, "electron_density_of_states_mass_mₑ": 5.6, "effective_density_of_conduction_states_at_300_K_per_cm3": 3.4e+20, "distance_to_the_next_conduction_band_of_its_spin_eV": 0.32, "hole_mass_mₑ": 3.9, "hole_masses_by_direction_mₑ": {"in the ab plane": 3.7, "along c": 4.5}, "hole_density_of_states_mass_mₑ": 4.1, "effective_density_of_valence_states_at_300_K_per_cm3": 2.1e+20, "distance_to_the_next_valence_band_of_its_spin_eV": 0.03}, "ground_state": {"method": "r²SCAN", "program": "dft", "energy_above_hull_meV_per_atom": 0, "magnetic_order": "antiferromagnetic", "kind_of_order_is_decided_in_this_method": false}, "notes_on_the_results": {"notes": ["HSE06 puts a band edge in another valley, so the masses may differ from these.", "The gap of these bands, 0.88 eV, is well under HSE06's, 2.08, so their edges may be other states than the real ones, or have other shapes.", "The magnetic cell is twice as large as the crystal's primitive cell. That folds the bands, so the next band can be the same one, brought from another wavevector.", "The remaining notes are on the crystal's structure and ground state.", "The ground state's moments on plutonium are the spins alone, without the orbital moments that spin–orbit coupling brings. The real moments on plutonium, and their order, may be quite different, or they may vanish.", "The magnetic order is undecided, since the lowest states are too close to rank with confidence.", "The gap depends on the order: in r²SCAN and on the same k-points, another state, with a net moment of 4.0 μB per formula unit, has a gap that is 0.14 eV narrower."], "on_the_method": {"known_error": "We have no test on magnets or on bands as narrow as its electrons' and holes', whose masses depend strongly on the functional, and whose real carriers often hop as small polarons."}}, "run_times": {"this_property": ["r²SCAN single point with band energies, 5 runs (28 atoms, 72 k-points, spin-polarised): from 1.9 min (bands at 39 k-points) to 9.3 min (bands at 320 k-points) on 16 vCPUs (Intel Xeon), summing to 28 min.", "BoltzTraP2, band interpolation and Boltzmann transport (28 atoms, 16 bands, 448 irreducible k-points): 4 s on 4 vCPUs (AMD EPYC).", "Together these used 7.4 vCPU-hours."]}}